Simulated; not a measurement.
{"formula": "C4H5O4NS", "space_group": "P-1", "property": "spin–orbit splittings at the band edges", "method": {"name": "r²SCAN with spin–orbit coupling", "program": "dft", "known_error": "In our tests on 11 semiconductors with no atom heavier than tellurium, r²SCAN's split-off energies were typically 5% under the measured ones (in Carrier and Wei, arXiv:cond-mat/0403409), while its gaps are usually too narrow, and its spin splittings have had only one test against measurement (Sakano et al., arXiv:1205.3005)."}, "notes": ["The bands, and so the gap, were made self-consistent with spin–orbit coupling, with no atom moved.", "The crystal has an inversion, which with time reversal keeps every level twofold, so no band's spins are split.", "Coordinates of k are in the reciprocal axes of the conventional cell.", "The remaining notes are on the crystal's structure and ground state.", "In a crystal of molecules, the gap in r²SCAN+rVV10 was typically 35 to 45% narrower than by G₀W₀ in our tests."], "values": {"r²SCAN_gap_without_the_coupling_eV": 3.9, "r²SCAN_gap_with_the_coupling_eV": 3.9, "valence_top_at": "near k = (0.08, 0.08, 0.04)", "conduction_bottom_at": "zone-boundary point k = (0.5, 0, 0.5)", "valence_spin_splitting_meV": 0, "valence_spin_splitting_coefficient_α_eV_Å": 0, "conduction_spin_splitting_meV": 0, "conduction_spin_splitting_coefficient_α_eV_Å": 0}, "structure": {"cell": {"a": 6.135, "b": 7.371, "c": 7.602, "alpha": 61.88, "beta": 74.1, "gamma": 77.75}, "sites": [["C", "2i", 0.1378, 0.2514, 0.2685], ["C", "2i", 0.2183, 0.4475, 0.1167], ["C", "2i", 0.2676, 0.5863, 0.1644], ["C", "2i", 0.3187, 0.8005, 0.0256], ["H", "2i", 0.0744, 0.0635, 0.5858], ["H", "2i", 0.1872, 0.9077, 0.0666], ["H", "2i", 0.2184, 0.4902, 0.9598], ["H", "2i", 0.3247, 0.8319, 0.8697], ["H", "2i", 0.4803, 0.8254, 0.0413], ["O", "2i", 0.0515, 0.1405, 0.2304], ["O", "2i", 0.2414, 0.2822, 0.7165], ["O", "2i", 0.2674, 0.5387, 0.3635], ["O", "2i", 0.4467, 0.7608, 0.5509], ["N", "2i", 0.149, 0.1957, 0.4671], ["S", "2i", 0.3207, 0.2994, 0.5155]], "relaxed_in": "r²SCAN+rVV10", "starting_structure": "a measured one from the Crystallography Open Database"}, "ground_state": {"method": "r²SCAN+rVV10", "program": "dft", "energy_above_hull_meV_per_atom": 266, "magnetic_order": "none"}, "notes_on_the_results": {"notes": ["Without the coupling, neither edge is a threefold level that lies clear of the other bands, so no split-off energy is given.", "The remaining notes are on the crystal's structure and ground state.", "Its volume ends 6% smaller than in the measured structure from which it began. The calculation leaves out thermal and zero-point expansion."]}, "run_times": {"this_property": ["r²SCAN single point, 2 runs (30 atoms): 5 s (36 k-points) and 12 s (140 k-points) on 16 vCPUs (AMD EPYC).", "r²SCAN single point with band energies, 3 runs (30 atoms, 36 k-points): from 7 s (bands at 15 k-points) to 13 s (bands at 155 k-points) on 16 vCPUs (AMD EPYC), summing to 28 s.", "r²SCAN+SOC single point with band energies (30 atoms, 36 k-points, with a search for the band edges over many further k-points): 15 s on 16 vCPUs (AMD EPYC).", "Together these used 16 vCPU-minutes."]}}